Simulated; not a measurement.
{"material": "amorphous Si₁O₁.₇₁N₀.₁₉ on monolayer WS₂", "family": "amorphous insulators on monolayer channels", "design": {"channel": "WS2", "host": "Si", "guest": null, "share": 0.2, "nitrogen": 0.1}, "what": "one periodic stack of amorphous Si₁O₁.₇₁N₀.₁₉ and monolayer WS₂, with two interfaces", "formula": "W12H8N8O80S24Si44", "method": "A stack is periodic, with one perfect trigonal prismatic sheet of 12 formula units between the two faces of a film of the insulator. The film was melted and quenched alone by the learned potential PET-MAD, with every mass set to 25 u, and four hydrogens on each face, which extra anions balance (two H₂O in an oxide). Restraints kept it within 21 Å, the anions apart, and each hydrogen on an anion near its face. That potential, with D3's dispersion, laid the sheet on the film and set the stack's height. Then r²SCAN+rVV10 relaxed its atoms for up to about eight steps at Γ, and r²SCAN at one other k-point lined up the sheet and the film's middle by the potentials at their atoms. The insulator's edges are medians over 6 cells of the glass alone, which PET-MAD quenched and r²SCAN relaxed. They are from PBE0 with 1/ε∞ of exact exchange, in one snapshot of PET-MAD's zero-point and 300 K vibrations. The sheet is cut from the 2H crystal, as r²SCAN+rVV10 relaxes that. Its edges are the free sheet's in HSE06, each moved as spin–orbit coupling moves r²SCAN's. The code is our DFT code, but for the crystal, the spin–orbit shifts and the glass's ε∞, which are VASP's.", "check_against_measurements": {"summary": "This method failed its check, against 20 barriers for holes by photoemission on MoS₂ and WS₂ of one or more layers. A change of insulator was 1.31 eV off (root mean square), where 0.5 was allowed and predicting no change gives 1.28. The values were 1.0 eV off, and the worst, one each of TiO₂ and ZnO, 2.5 eV. Three changes of channel on silica were 0.95 eV off, against 0.57. Six conduction edges by internal photoemission were from 0.4 eV too low to 1.4 eV too high. These figures are from before hydrogen was tethered to the anions in the melt. The channel's gap, which the barrier for electrons subtracts, is unchecked, as are the density, the permittivity and the bonds.", "properties": {}}, "caveats": ["The barriers rest on the dipoles of the film's faces, which the potential and the assumed amount of hydrogen set, and the standard errors leave that out. The potential feels no long-range field, and nothing keeps a film unpolarised. So a stack's barriers are for the film's middle, between faces whose own can differ by 2 eV. An insulator that is grown on a sheet may meet it quite differently, and its screening of the sheet's gap isn't included.", "A stack has a gap if r²SCAN gives it over 0.3 eV at its one k-point. The others are averaged in, and the mean is unsound if they are the majority.", "By our own rule, a cell is partly crystallised if its cations' strongest Bragg peak is over half a perfect crystal's. Glassy ones have 0.15 to 0.4 of it, and some lie between.", "The hybrid's gaps of these glasses can miss those of real films by about 2 eV either way. Silica's is 9.9 eV against a measured 8.9 (Afanas'ev and Stesmans, 2000).", "The quick quench leaves defects in some films, such as molecules of water, or silicon with under four anions."], "against_photoemission": "This very pair wasn't compared. In the check's SiO₂ on monolayer WS₂, the barrier for holes is 0.97 eV above one group's measured value. In the check's SiO₂ on multilayer WS₂, the insulator's conduction edge over the channel's valence edge is 0.59 eV above one group's measured value, and the barrier for holes is 0.85 eV above one group's measured value. Nitrogen moves the valence edge, and this design may miss by another amount.", "this_stack": {"electron_barrier_ev": 3.157, "hole_barrier_ev": 3.299, "r2scan_gap_at_one_k_point_ev": 1.822}, "mean_of_all_stacks": {"electron_barrier_ev": 2.929, "hole_barrier_ev": 3.527, "percent_with_a_gap": 87.5}, "partly_crystallised": false, "strongest_bragg_peak_of_the_cations": 0.205, "closest_pair_across_without_hydrogen": {"atoms": "S–O", "angstrom": 2.98}, "hydrogens_on_no_anion": 0, "oxygens_with_two_or_more_hydrogens": 0, "silicons_with_under_four_anions": 0, "quench_ps": 13.8, "structure_from_learned_potential": {"lattice_angstrom": [[10.97, 0.0, 0.0], [-5.485, 9.5, 0.0], [0.0, 0.0, 28.116]], "sites_fractional": [["W", 0.157, 0.6669, 0.0527], ["S", 0.8231, 0.3343, 0.9977], ["S", 0.8247, 0.3351, 0.1088], ["W", 0.3232, 0.0008, 0.0534], ["S", 0.9905, 0.6676, 0.9974], ["S", 0.9917, 0.6686, 0.1084], ["W", 0.1572, 0.1673, 0.0529], ["S", 0.8247, 0.8348, 0.9973], ["S", 0.8242, 0.835, 0.108], ["W", 0.3241, 0.501, 0.0527], ["S", 0.9914, 0.1683, 0.9972], ["S", 0.9909, 0.1687, 0.1081], ["W", 0.4919, 0.8341, 0.0525], ["S", 0.157, 0.5009, 0.9975], ["S", 0.158, 0.5016, 0.1085], ["W", 0.491, 0.3346, 0.0535], ["S", 0.1578, 0.0012, 0.9974], ["S", 0.157, 0.0012, 0.1085], ["W", 0.6569, 0.6675, 0.053], ["S", 0.3248, 0.3336, 0.9976], ["S", 0.3235, 0.3344, 0.1085], ["W", 0.8245, 0.002, 0.0527], ["S", 0.4907, 0.6667, 0.9969], ["S", 0.4902, 0.6676, 0.1084], ["W", 0.6579, 0.1677, 0.0535], ["S", 0.324, 0.8344, 0.9974], ["S", 0.3247, 0.8338, 0.1073], ["W", 0.8242, 0.5011, 0.0532], ["S", 0.49, 0.1663, 0.9991], ["S", 0.4907, 0.1679, 0.1091], ["W", 0.9916, 0.8349, 0.0529], ["S", 0.6575, 0.5009, 0.998], ["S", 0.6579, 0.5018, 0.1088], ["W", 0.9906, 0.3347, 0.0529], ["S", 0.6582, 0.0025, 0.9974], ["S", 0.6579, 0.0009, 0.1084], ["Si", 0.5513, 0.9905, 0.5701], ["O", 0.011, 0.7381, 0.4119], ["O", 0.9172, 0.8774, 0.3523], ["Si", 0.0885, 0.3985, 0.4203], ["O", 0.7775, 0.9213, 0.4728], ["O", 0.2029, 0.4061, 0.3823], ["O", 0.7842, 0.3717, 0.4982], ["O", 0.4989, 0.664, 0.7509], ["Si", 0.4011, 0.6645, 0.7929], ["Si", 0.2732, 0.1123, 0.6402], ["O", 0.4725, 0.4838, 0.3972], ["O", 0.4753, 0.6875, 0.8456], ["Si", 0.2438, 0.4765, 0.5186], ["Si", 0.826, 0.1742, 0.3801], ["N", 0.8559, 0.0293, 0.2829], ["O", 0.327, 0.0074, 0.7892], ["O", 0.7774, 0.0101, 0.3734], ["N", 0.781, 0.6179, 0.5879], ["Si", 0.1241, 0.6855, 0.4194], ["O", 0.224, 0.7532, 0.4669], ["Si", 0.3434, 0.7723, 0.5053], ["Si", 0.8277, 0.7087, 0.5406], ["O", 0.1477, 0.1157, 0.2726], ["O", 0.0221, 0.9691, 0.4374], ["O", 0.3897, 0.4949, 0.4984], ["O", 0.0287, 0.14, 0.5016], ["O", 0.3206, 0.2777, 0.6428], ["O", 0.3181, 0.894, 0.2987], ["O", 0.4319, 0.993, 0.3846], ["Si", 0.5029, 0.0481, 0.6704], ["O", 0.7536, 0.2242, 0.2491], ["Si", 0.3399, 0.13, 0.8255], ["O", 0.1657, 0.3595, 0.5593], ["O", 0.1821, 0.957, 0.3639], ["O", 0.5005, 0.2616, 0.8212], ["Si", 0.5245, 0.544, 0.7261], ["O", 0.3684, 0.3636, 0.3165], ["O", 0.5759, 0.1673, 0.318], ["O", 0.9512, 0.7825, 0.7181], ["O", 0.0082, 0.2473, 0.2428], ["O", 0.6211, 0.1509, 0.5519], ["O", 0.7488, 0.4798, 0.8434], ["N", 0.9342, 0.0218, 0.7982], ["Si", 0.0062, 0.0944, 0.2478], ["Si", 0.5806, 0.4262, 0.3864], ["N", 0.275, 0.4771, 0.8073], ["O", 0.8472, 0.6391, 0.4923], ["O", 0.8383, 0.1544, 0.7369], ["Si", 0.7746, 0.2918, 0.5483], ["O", 0.2283, 0.7409, 0.3742], ["O", 0.646, 0.9214, 0.5525], ["Si", 0.3536, 0.4626, 0.3574], ["Si", 0.735, 0.4777, 0.4785], ["O", 0.4968, 0.2562, 0.3929], ["Si", 0.5508, 0.1526, 0.3745], ["O", 0.3942, 0.6098, 0.331], ["O", 0.5961, 0.3911, 0.6376], ["Si", 0.2905, 0.898, 0.3543], ["O", 0.5859, 0.4309, 0.5055], ["N", 0.0154, 0.4906, 0.8382], ["Si", 0.053, 0.1161, 0.8373], ["O", 0.6484, 0.6932, 0.5221], ["O", 0.9382, 0.0154, 0.7014], ["O", 0.9038, 0.5663, 0.7665], ["O", 0.3194, 0.0721, 0.8802], ["O", 0.9523, 0.8725, 0.6316], ["Si", 0.7625, 0.4901, 0.6224], ["O", 0.6634, 0.7796, 0.3217], ["O", 0.5374, 0.571, 0.2627], ["O", 0.1426, 0.4225, 0.4737], ["O", 0.0398, 0.2572, 0.8535], ["O", 0.4069, 0.3916, 0.7485], ["O", 0.7128, 0.483, 0.422], ["O", 0.4658, 0.4851, 0.5818], ["O", 0.9858, 0.0066, 0.1992], ["N", 0.9428, 0.8847, 0.5353], ["Si", 0.8442, 0.6154, 0.7219], ["O", 0.6832, 0.5785, 0.7353], ["O", 0.4018, 0.928, 0.7087], ["O", 0.2479, 0.4862, 0.8933], ["N", 0.5449, 0.3166, 0.2495], ["O", 0.4885, 0.7911, 0.4795], ["O", 0.4965, 0.0405, 0.234], ["O", 0.1744, 0.022, 0.6846], ["Si", 0.9543, 0.108, 0.7482], ["N", 0.2303, 0.1973, 0.8157], ["Si", 0.8065, 0.9238, 0.3321], ["O", 0.5787, 0.0275, 0.7804], ["O", 0.7636, 0.2972, 0.7879], ["Si", 0.4678, 0.4209, 0.633], ["Si", 0.8674, 0.195, 0.2765], ["Si", 0.0176, 0.2158, 0.5501], ["O", 0.5926, 0.3115, 0.9102], ["Si", 0.5194, 0.6916, 0.2924], ["Si", 0.5868, 0.3818, 0.8606], ["O", 0.0423, 0.517, 0.4144], ["Si", 0.3958, 0.8783, 0.2521], ["O", 0.6956, 0.1873, 0.4004], ["O", 0.9874, 0.1062, 0.5926], ["Si", 0.0302, 0.8855, 0.3911], ["O", 0.3456, 0.7732, 0.7853], ["Si", 0.7042, 0.1636, 0.7521], ["O", 0.4945, 0.4642, 0.8697], ["Si", 0.4125, 0.9366, 0.7662], ["O", 0.6343, 0.4653, 0.3313], ["O", 0.1889, 0.0456, 0.5905], ["O", 0.2738, 0.6288, 0.5366], ["Si", 0.1245, 0.4238, 0.8494], ["O", 0.5512, 0.9815, 0.6277], ["Si", 0.3886, 0.5228, 0.8619], ["Si", 0.003, 0.9203, 0.6858], ["O", 0.8452, 0.5371, 0.6736], ["Si", 0.8559, 0.4533, 0.809], ["Si", 0.5232, 0.5205, 0.5288], ["Si", 0.2545, 0.3232, 0.7743], ["Si", 0.0181, 0.9762, 0.5869], ["O", 0.8911, 0.2457, 0.5444], ["Si", 0.593, 0.1905, 0.2614], ["O", 0.9521, 0.2447, 0.4176], ["O", 0.8064, 0.385, 0.5956], ["Si", 0.638, 0.8363, 0.5049], ["O", 0.2713, 0.7879, 0.2149], ["O", 0.8823, 0.2584, 0.3298], ["O", 0.3984, 0.9018, 0.5429], ["O", 0.4141, 0.1037, 0.6418], ["O", 0.4857, 0.798, 0.2623], ["Si", 0.9447, 0.9781, 0.4848], ["Si", 0.5203, 0.4265, 0.2877], ["O", 0.0563, 0.0386, 0.8875], ["O", 0.4871, 0.5405, 0.6709], ["O", 0.1123, 0.2615, 0.7435], ["O", 0.6295, 0.1708, 0.7022], ["H", 0.1672, 0.0396, 0.273], ["H", 0.895, 0.9606, 0.184], ["H", 0.2941, 0.797, 0.1814], ["H", 0.5177, 0.3198, 0.2152], ["H", 0.0716, 0.5978, 0.8406], ["H", 0.2279, 0.0467, 0.8937], ["H", 0.5082, 0.2221, 0.9163], ["H", 0.9708, 0.951, 0.8932]]}, "structure_after_r2scan": {"lattice_angstrom": [[10.97, 0.0, 0.0], [-5.485, 9.5, 0.0], [0.0, 0.0, 28.116]], "sites_fractional": [["W", 0.1188, 0.6385, 0.0513], ["S", 0.7858, 0.3062, 0.9958], ["S", 0.7862, 0.3061, 0.1076], ["W", 0.2859, 0.9726, 0.0516], ["S", 0.9523, 0.6389, 0.9957], ["S", 0.9532, 0.6394, 0.1074], ["W", 0.1195, 0.1392, 0.0514], ["S", 0.7864, 0.8061, 0.9958], ["S", 0.7866, 0.8069, 0.1073], ["W", 0.2859, 0.4726, 0.0513], ["S", 0.9531, 0.1399, 0.9954], ["S", 0.953, 0.1404, 0.1069], ["W", 0.4538, 0.8061, 0.0511], ["S", 0.1187, 0.4722, 0.9956], ["S", 0.1194, 0.4725, 0.1073], ["W", 0.4529, 0.3064, 0.0518], ["S", 0.1198, 0.9725, 0.9957], ["S", 0.1201, 0.9728, 0.1072], ["W", 0.6194, 0.6397, 0.0519], ["S", 0.2866, 0.3059, 0.9955], ["S", 0.2856, 0.3061, 0.1073], ["W", 0.7865, 0.9734, 0.0513], ["S", 0.4534, 0.639, 0.9955], ["S", 0.452, 0.6393, 0.1073], ["W", 0.6198, 0.1395, 0.0518], ["S", 0.2861, 0.8058, 0.9955], ["S", 0.2866, 0.8053, 0.1063], ["W", 0.786, 0.4727, 0.0518], ["S", 0.4521, 0.1386, 0.9966], ["S", 0.4528, 0.1394, 0.1077], ["W", 0.9534, 0.8062, 0.0516], ["S", 0.6197, 0.4741, 0.9964], ["S", 0.6195, 0.4729, 0.1078], ["W", 0.9525, 0.3063, 0.0514], ["S", 0.6201, 0.9736, 0.9955], ["S", 0.6197, 0.9725, 0.1074], ["Si", 0.5642, 0.0006, 0.5704], ["O", 0.0249, 0.7466, 0.4124], ["O", 0.9334, 0.8887, 0.3532], ["Si", 0.1041, 0.4089, 0.4219], ["O", 0.7879, 0.9272, 0.4725], ["O", 0.2249, 0.4198, 0.3861], ["O", 0.7986, 0.3827, 0.4994], ["O", 0.5002, 0.669, 0.7494], ["Si", 0.4049, 0.6695, 0.7923], ["Si", 0.2794, 0.117, 0.641], ["O", 0.4957, 0.4989, 0.3984], ["O", 0.481, 0.6914, 0.8445], ["Si", 0.2558, 0.4844, 0.5202], ["Si", 0.8436, 0.1848, 0.3806], ["N", 0.8737, 0.041, 0.284], ["O", 0.3314, 0.0136, 0.7869], ["O", 0.7905, 0.0197, 0.3735], ["N", 0.7815, 0.6212, 0.5878], ["Si", 0.1372, 0.6933, 0.4203], ["O", 0.233, 0.7571, 0.4689], ["Si", 0.355, 0.7796, 0.5067], ["Si", 0.8342, 0.7159, 0.5413], ["O", 0.1659, 0.1288, 0.2696], ["O", 0.0353, 0.9769, 0.4388], ["O", 0.3994, 0.501, 0.4983], ["O", 0.0381, 0.1474, 0.5025], ["O", 0.329, 0.2828, 0.644], ["O", 0.3389, 0.9069, 0.3014], ["O", 0.4487, 0.0047, 0.3875], ["Si", 0.5105, 0.0542, 0.6705], ["O", 0.7696, 0.2354, 0.2505], ["Si", 0.3432, 0.1358, 0.8232], ["O", 0.1779, 0.3653, 0.5603], ["O", 0.1981, 0.9669, 0.3656], ["O", 0.5042, 0.2674, 0.8191], ["Si", 0.5286, 0.55, 0.7254], ["O", 0.3848, 0.3741, 0.3189], ["O", 0.5938, 0.1753, 0.3197], ["O", 0.9538, 0.7896, 0.7196], ["O", 0.0224, 0.2562, 0.2422], ["O", 0.6336, 0.1614, 0.5525], ["O", 0.7517, 0.4818, 0.8448], ["N", 0.9381, 0.0297, 0.7968], ["Si", 0.0197, 0.1032, 0.2473], ["Si", 0.6007, 0.4381, 0.3867], ["N", 0.2784, 0.4831, 0.8066], ["O", 0.8588, 0.6491, 0.4932], ["O", 0.8399, 0.1588, 0.7351], ["Si", 0.7876, 0.3022, 0.5494], ["O", 0.2457, 0.752, 0.3763], ["O", 0.6586, 0.9316, 0.5522], ["Si", 0.3733, 0.4756, 0.3598], ["Si", 0.7497, 0.4876, 0.4786], ["O", 0.515, 0.2682, 0.3936], ["Si", 0.5686, 0.1633, 0.3762], ["O", 0.412, 0.6213, 0.3328], ["O", 0.6037, 0.3932, 0.6377], ["Si", 0.3079, 0.9092, 0.3568], ["O", 0.5973, 0.4395, 0.5032], ["N", 0.0198, 0.4972, 0.8395], ["Si", 0.0569, 0.1224, 0.8359], ["O", 0.6571, 0.7002, 0.5225], ["O", 0.9441, 0.0233, 0.7], ["O", 0.9063, 0.5715, 0.7675], ["O", 0.3226, 0.0754, 0.8777], ["O", 0.9594, 0.8761, 0.6321], ["Si", 0.7698, 0.4972, 0.623], ["O", 0.6808, 0.7889, 0.3213], ["O", 0.55, 0.5785, 0.2635], ["O", 0.1511, 0.4354, 0.4761], ["O", 0.0459, 0.2638, 0.8529], ["O", 0.4093, 0.3978, 0.7471], ["O", 0.7343, 0.4938, 0.4217], ["O", 0.4724, 0.4833, 0.5807], ["O", 0.9912, 0.0088, 0.1998], ["N", 0.9497, 0.8918, 0.5363], ["Si", 0.8478, 0.6221, 0.7232], ["O", 0.6861, 0.583, 0.7362], ["O", 0.4105, 0.931, 0.7081], ["O", 0.2532, 0.4924, 0.8928], ["N", 0.5562, 0.3224, 0.2511], ["O", 0.4987, 0.7984, 0.4798], ["O", 0.5131, 0.0502, 0.2354], ["O", 0.1799, 0.0268, 0.6853], ["Si", 0.9575, 0.1149, 0.7469], ["N", 0.2342, 0.2035, 0.8141], ["Si", 0.8222, 0.9338, 0.3327], ["O", 0.5835, 0.0339, 0.7807], ["O", 0.7721, 0.3022, 0.7889], ["Si", 0.4763, 0.4246, 0.6328], ["Si", 0.8844, 0.2061, 0.2771], ["Si", 0.0284, 0.2232, 0.5512], ["O", 0.5867, 0.3051, 0.9091], ["Si", 0.5346, 0.7007, 0.2931], ["Si", 0.588, 0.3829, 0.8602], ["O", 0.0558, 0.525, 0.4135], ["Si", 0.4116, 0.8889, 0.2539], ["O", 0.7146, 0.1997, 0.4016], ["O", 0.9948, 0.1123, 0.5937], ["Si", 0.0452, 0.895, 0.3923], ["O", 0.3507, 0.7795, 0.7855], ["Si", 0.7087, 0.1701, 0.7524], ["O", 0.4968, 0.4668, 0.8693], ["Si", 0.4183, 0.9421, 0.7657], ["O", 0.6518, 0.4756, 0.3314], ["O", 0.1958, 0.0519, 0.5911], ["O", 0.2903, 0.6378, 0.539], ["Si", 0.1291, 0.43, 0.8494], ["O", 0.5647, 0.9921, 0.628], ["Si", 0.3928, 0.5273, 0.8611], ["Si", 0.0082, 0.9262, 0.6864], ["O", 0.8513, 0.5469, 0.6744], ["Si", 0.8604, 0.4586, 0.8102], ["Si", 0.5335, 0.5258, 0.5284], ["Si", 0.2572, 0.3296, 0.7731], ["Si", 0.0251, 0.9822, 0.5879], ["O", 0.9041, 0.2563, 0.5457], ["Si", 0.6088, 0.1997, 0.2631], ["O", 0.971, 0.253, 0.4178], ["O", 0.8189, 0.3956, 0.5966], ["Si", 0.6487, 0.8443, 0.5049], ["O", 0.2825, 0.8, 0.2182], ["O", 0.9012, 0.2698, 0.3305], ["O", 0.4108, 0.9112, 0.5436], ["O", 0.4185, 0.105, 0.6416], ["O", 0.4997, 0.8062, 0.2629], ["Si", 0.9549, 0.9855, 0.4855], ["Si", 0.5348, 0.4353, 0.2889], ["O", 0.0593, 0.0421, 0.8855], ["O", 0.4979, 0.5477, 0.6695], ["O", 0.1151, 0.2692, 0.7424], ["O", 0.6318, 0.1794, 0.7032], ["H", 0.1872, 0.0539, 0.2703], ["H", 0.8971, 0.9593, 0.1872], ["H", 0.2975, 0.799, 0.1845], ["H", 0.5218, 0.3193, 0.2174], ["H", 0.0732, 0.6036, 0.8446], ["H", 0.2312, 0.0498, 0.8914], ["H", 0.5005, 0.215, 0.9125], ["H", 0.9737, 0.9535, 0.8899]]}, "definitions": "The barrier for holes is the channel's valence edge less the insulator's, and that for electrons is the insulator's conduction edge less the channel's. By our own rule, the glass's valence edge passes over one filled level for every 20 anions, which in oxides usually puts it 0.2 to 0.7 eV under the highest, and with nitrogen can put it further. Its conduction edge passes over up to as many empty levels that are spread over fewer than ten atoms.", "run_times": ["r²SCAN and HSE06 on the channel in our DFT code, 2 runs (3 to 12 atoms): 22 to 28 s each on 16 vCPUs (AMD EPYC, Intel Xeon).", "melt, quench and vibrations of the glass with PET-MAD, 6 runs (119 atoms): 1,652 to 2,579 s each on 4 vCPUs (AMD EPYC).", "r²SCAN relaxation of the glass in our DFT code, 6 runs (119 atoms): 101 to 241 s each on 16 vCPUs (AMD EPYC, Intel Xeon).", "levels of the glass in our DFT code, once with HSE06 and twice with dielectric-dependent PBE0, 6 runs (119 atoms): 208 to 285 s each on 16 vCPUs (AMD EPYC).", "melt and quench of the film with PET-MAD, 16 runs (140 atoms): 854 to 2,602 s each on 4 vCPUs (AMD EPYC, Intel Xeon).", "relaxation of the sheet on the film with PET-MAD and D3, 16 runs (176 atoms): 297 to 1,273 s each on 4 vCPUs (AMD EPYC, Intel Xeon).", "r²SCAN+rVV10 relaxation of the stack in our DFT code, 16 runs (176 atoms): 55 to 198 s each on 16 vCPUs (AMD EPYC)."]}